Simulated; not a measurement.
{"formula": "LaCuMnSe3", "space_group": "P2_1/m", "property": "orbital make-up of the electronic states", "method": {"name": "r²SCAN, with Löwdin's projections of the states", "program": "our DFT code", "known_error": "In our tests on 61 crystals, our DFT code and VASP agreed within 0.05 eV on a centre and 1 point on a share nine times in ten, but another choice of orbitals often changes a share by 10 to 60% of itself, and typically moves a centre by 0.1 eV, or by 0.3 for an early metal's d and 0.7 for a metal's p."}, "notes": ["Our DFT code projects the states on free atoms' orbitals, made orthogonal by Löwdin's method, and our own script averages over energy, so counts and shares are approximate.", "A shell's centre is the mean energy of the middle 80% of its filled states, over all its element's atoms, and its marks are the means around their 10% and 90% points. Its count includes its share of the bonds, so a formally empty shell has one too.", "Energies are from the valence-band top, and states are counted down to −12 eV, or −17 for La 5d and Se 4p. A shell may have gaps between its marks, so its centre is a mean and needn't be a level. Weight in a distant band can pull a mark far out, and the centre too.", "The shares of the highest filled and the lowest empty state are means over any states that are degenerate with them. Those within 0.3 eV can differ, since a flatter band nearby can outweigh that state.", "The rest of the states lies in shells that aren't named, such as most elements' outer s, or in no orbital, as between the atoms. Most metals' empty p shells aren't projected on, so their neighbours' counts and shares take in part of that weight.", "The d shell of La is wide enough to take in part of the neighbours' states, so its weight in the filled states can be too high.", "The f shell of La is empty in the free atom, so its count is mixed in from other states, and its weight in the filled states depends much on the projection.", "r²SCAN puts the empty f levels of La too low, so their share of the lowest empty states can be too high.", "These states are calculated without spin–orbit coupling, which would split Se 4p.", "The remaining notes are on the crystal's structure and ground state.", "r²SCAN can choose the wrong magnetic order, or give one to a crystal that really has none."], "caution": "The crystal's structure or ground state is in some doubt; see the notes after the results.", "structure": {"cell": {"a": 7.999, "b": 4.011, "c": 8.756, "beta": 103.53}, "sites": [["La", "2e", 0.1911, 0.25, 0.244], ["Cu", "2e", 0.0772, 0.25, 0.5791], ["Mn", "2e", 0.6646, 0.25, 0.1546], ["Se", "2e", 0.1014, 0.25, 0.8641], ["Se", "2e", 0.5657, 0.25, 0.8433], ["Se", "2e", 0.7589, 0.25, 0.4765]], "relaxed_in": "r²SCAN", "starting_structure": "a calculated one from the Alexandria database"}, "values": {"filled_shells": {"La 5d": {"electrons_per_atom": 1.8, "centre_eV": null, "lower_mark_eV": null, "upper_mark_eV": -0.8}, "La 4f": {"electrons_per_atom": 0.2, "centre_eV": -1.73, "lower_mark_eV": -3.9, "upper_mark_eV": -0.4}, "Cu 3d": {"electrons_per_atom": 9.7, "centre_eV": -2.16, "lower_mark_eV": -3.7, "upper_mark_eV": -0.9}, "Mn 3d": {"electrons_per_atom": 5.3, "centre_eV": -3.08, "lower_mark_eV": -4.1, "upper_mark_eV": -1.2}, "Se 4p": {"electrons_per_atom": 4.8, "centre_eV": -2.92, "lower_mark_eV": -4.8, "upper_mark_eV": -0.7}}, "shares_within_0.3_eV_of_the_valence_band_top_percent": {"Se 4p": 55, "Cu 3d": 26, "Mn 3d": 9, "La 5d": 5, "La 4f": 2, "the rest": 3}, "shares_within_0.3_eV_of_the_conduction_band_bottom_percent": {"La 5d": 56, "Mn 3d": 19, "Se 4p": 9, "La 4f": 4, "Cu 3d": 2, "the rest": 11}, "shares_of_the_highest_filled_state_percent": {"Se 4p": 55, "Cu 3d": 36, "La 5d": 6, "La 4f": 2, "the rest": 1}, "shares_of_the_lowest_empty_state_percent": {"La 5d": 63, "Mn 3d": 13, "Se 4p": 9, "Cu 3d": 1, "La 4f": 1, "the rest": 13}}, "ground_state": {"method": "r²SCAN", "program": "our DFT code", "energy_above_hull_meV_per_atom": 24, "magnetic_order": "antiferromagnetic"}, "notes_on_the_results": {"notes": ["Part of La 5d lies far down, among the s bands, which pull its lower mark down to −11.3 eV, and can pull its centre too, which comes out at −3.60 eV, so neither is given as a value.", "The remaining notes are on the crystal's structure and ground state.", "Without a U, the gap in r²SCAN of a compound with moments on an open d shell can be several times too narrow."]}, "run_times": {"this_property": ["Our DFT code, r²SCAN single point with density of states (24 atoms, 36 k-points, 7×7×7 k-mesh for the density of states, spin-polarised): 3.6 min on 16 vCPUs (AMD EPYC)."]}}